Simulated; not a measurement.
{"formula": "Tl2YPuS4", "space_group": "P2/m", "property": "altermagnetism and spin splitting", "method": {"name": "r²SCAN+rVV10", "program": "dft", "known_error": "Its classing of a given order agreed with a second analysis for all 137 antiferromagnets in our tests, so it is as sure as the calculated order and structure."}, "notes": ["These values belong to the calculated collinear order, which may well not be the real one, and another order would have others.", "The values leave out spin–orbit coupling.", "The remaining notes are on the crystal's structure and ground state.", "A partly filled 5f shell has several states in r²SCAN, and a calculation can end in one that is up to 0.1 eV per atom above the lowest, with another gap and another ranking of the magnetic orders.", "The moments on plutonium are the spins alone, without the orbital moment, which opposes the spin and is usually as large or larger. The real moments on plutonium, and their order, may be quite different, or they may vanish. With five 5f electrons plutonium's real moment is about 1 μB at most, and with six it is zero, so a larger spin here doesn't mean a larger real moment.", "r²SCAN puts the filled 5f levels of plutonium too high and the empty ones too low, so the real gap may be much wider than r²SCAN's.", "With spin–orbit coupling a gap in r²SCAN+rVV10 is usually too narrow, so it needn't be nearer the real one than the gap without.", "r²SCAN+rVV10 can choose the wrong magnetic order, or give one to a crystal that really has none."], "structure": {"cell": {"a": 7.042, "b": 4.04, "c": 7.765, "beta": 107.4}, "sites": [["Tl", "1a", 0, 0, 0], ["Tl", "1e", 0.5, 0.5, 0], ["Y", "1f", 0, 0.5, 0.5], ["Pu", "1g", 0.5, 0, 0.5], ["S", "2m", 0.2287, 0, 0.7004], ["S", "2n", 0.2611, 0.5, 0.2983]], "relaxed_in": "r²SCAN+rVV10", "starting_structure": "a calculated one from the Alexandria database"}, "values": {"is_altermagnet": false, "largest_spin_moment_within_a_sphere_μB": 4.7}, "ground_state": {"method": "r²SCAN+rVV10", "program": "dft", "energy_above_hull_meV_per_atom": 1, "magnetic_order": "antiferromagnetic"}, "notes_on_the_results": {"notes": ["In the calculated order, spins are opposed in all of the Pu–Pu pairs at 4.04 Å. The real crystal's pattern can be another.", "It isn't an altermagnet, since a translation takes one spin's atoms to the other's, which makes the two spins' bands the same at every k-point. None of the orders that were searched is one."]}}